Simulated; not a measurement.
{"formula": "K4SnSb2F14", "space_group": "P-1", "property": "electric field gradients and quadrupole couplings", "method": {"name": "r²SCAN", "program": "dft", "known_error": "In our tests on 74 crystals, 83 quadrupole couplings of various elements lay typically 10% from the measured ones, and within 25% four times in five, though small ones can be far off."}, "notes": ["The gradients are for atoms at rest. Vzz is the tensor's principal value of largest size. A coupling is the size of eQVzz/h, for the isotope's tabulated quadrupole moment Q (Stone, IAEA, INDC(NDS)-0833, 2021). A site's number counts its element's sites in the structure's order.", "Spin–orbit coupling is left out, which can move the gradients at and beside Sn and Sb. In our tests it moved some heavy elements' by next to nothing, and Bi's in Bi₂Se₃ by over half.", "The remaining notes are on the crystal's structure and ground state.", "The gap of a halide in r²SCAN is typically 25 to 35% too narrow, by our tests."], "values": {"sites": {"K1": {"Vzz_1e21_V_per_m2": -1.89, "asymmetry": 0.27, "isotope": "39K", "quadrupole_coupling_size_MHz": 2.76, "highest_NQR_line_MHz": 1.4}, "K2": {"Vzz_1e21_V_per_m2": 1.34, "asymmetry": 0.54, "isotope": "39K", "quadrupole_coupling_size_MHz": 1.95, "highest_NQR_line_MHz": 1.02}, "Sn": {"Vzz_1e21_V_per_m2": -1.39, "asymmetry": 0.53}, "Sb": {"Vzz_1e21_V_per_m2": -33.8, "asymmetry": 0.34, "Vzz_axis": "at 40° to its shortest bond (to F)", "isotope": "121Sb", "quadrupole_coupling_size_MHz": 444, "highest_NQR_line_MHz": 130}, "F1": {"Vzz_1e21_V_per_m2": 10.8, "asymmetry": 0.01}, "F2": {"Vzz_1e21_V_per_m2": 11.7, "asymmetry": 0.14}, "F3": {"Vzz_1e21_V_per_m2": 11.2, "asymmetry": 0.03}, "F4": {"Vzz_1e21_V_per_m2": 7.76, "asymmetry": 0.31}, "F5": {"Vzz_1e21_V_per_m2": 11.0, "asymmetry": 0.02}, "F6": {"Vzz_1e21_V_per_m2": 7.99, "asymmetry": 0.22}, "F7": {"Vzz_1e21_V_per_m2": 12.4, "asymmetry": 0.16}}}, "structure": {"cell": {"a": 6.728, "b": 7.431, "c": 7.586, "alpha": 92.57, "beta": 91.72, "gamma": 115.79}, "sites": [["K", "2i", 0.1481, 0.2665, 0.5855], ["K", "2i", 0.2844, 0.5519, 0.1434], ["Sn", "1a", 0, 0, 0], ["Sb", "2i", 0.3965, 0.8136, 0.6892], ["F", "2i", 0.061, 0.7697, 0.0546], ["F", "2i", 0.0803, 0.623, 0.6716], ["F", "2i", 0.1481, 0.1381, 0.2293], ["F", "2i", 0.2772, 0.9377, 0.4948], ["F", "2i", 0.2803, 0.1272, 0.8801], ["F", "2i", 0.4027, 0.5719, 0.8134], ["F", "2i", 0.4304, 0.662, 0.484]], "relaxed_in": "r²SCAN", "starting_structure": "a measured one from the Crystallography Open Database"}, "ground_state": {"method": "r²SCAN", "program": "dft", "energy_above_hull_meV_per_atom": 0, "magnetic_order": "none"}, "notes_on_the_results": {"notes": ["By Löwdin's projections, Sb's p orbital along the axis of Vzz holds 0.69 electrons, and the two across it 0.42 each on average. These counts move charge from anions to cations, so they compare only between sites with like neighbours, and to about 0.03 electron. In our tests such counts followed large changes of a gradient, but not always those of about 10%."]}, "run_times": {"this_property": ["r²SCAN single point with electric field gradients (21 atoms, 120 k-points): 11 s on 16 vCPUs (AMD EPYC).", "r²SCAN single point (21 atoms, 120 k-points): 19 s on 16 vCPUs (AMD EPYC).", "Together these used 8.0 vCPU-minutes."]}}